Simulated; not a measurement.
{"step": "Ru(tmm)(CO)3* → Ru(tmm)(CO)2* + CO*", "covered_by": "H*, 12 in the cell, or 7.5 a nm²", "abbreviations": {"tmm": "trimethylenemethane, C4H6"}, "face": "Ru(0001)", "about": "Part of a network of reactions for the thermal atomic layer deposition of Ru on itself. The slab was cut from the crystal at rev-vdW-DF2's lattice (a = 2.711, c = 4.276 Å), and is 6.4 Å thick, with its lowest 50% of atoms held. In rev-vdW-DF2's tests of this slab with Cl, CO and an adatom, a finer k-mesh than the energies' moved an energy of adsorption by up to 0.01 eV (0.5%), a wider cell (where the site was the same) by 0.01 eV (0.6%), and more held layers by 0.07 eV (3.3%), where the percentages are of those energies' mean size.", "method": "Plane-wave PAW DFT in our DFT code. rev-vdW-DF2 made the structures and vibrations, from starts that learned potentials proposed, and r²SCAN+rVV10, optB88-vdW and RPBE are single points on those structures. optB88-vdW is close kin to rev-vdW-DF2, so their agreement shows little. RPBE has no dispersion, so it binds large fragments too weakly, to the slab and to each other. A star marks what is adsorbed. Energies are electronic, with no zero-point energy unless they say so. PET-MAD ran with D3 dispersion. The slab is Ru100, with its lowest 50 atoms held, in a cell of 1.59 nm² by 25 Å, with a dipole correction. Its k-mesh is 2×2 shifted for structures and 3×3 shifted for energies, which are extrapolated from a Gaussian smearing of 0.2 eV. Each energy had a search for lower electronic states. rev-vdW-DF2's also tested for a magnet, and the other methods have spin only where it found one. In a bond or a structure the slab's atoms are marked (s) and the layer's (l), and z is from the slab's highest atom under the layer alone. Atoms count as bonded within 1.22 times the sum of their covalent radii plus 0.1 Å, and hollows of different stacking aren't told apart. Wavenumbers are with the slab held still, so by the reduced mass the stretch of a bond to one of its atoms is too low, by up to about half where that atom is much the lighter. The layer is held still too, so the stretch of a heavy atom's bond to one of its light atoms can be several times too low. The layer's copies are spectators, and whatever the equation names is added to them. Every structure has that same count, which stay whole on the slab but are arranged anew, and its energy is taken against the layer alone, as its own search arranged it, which needn't be the lowest way. What is added can squeeze the spectators into the rest of a small cell, which can cost more than on a wide face at this coverage. Only a metal atom that is added, bare or in a complex, may bond to spectators, and not if one of its ligands is their like. Any other bond to one counts as another species, and so as another step. Whether such a layer would form, or last at a process's temperature, isn't tested here. Each reactant and product is at its lowest found, in a cell of its own with the whole layer. But Ru(tmm)(CO)3* was sought by landing the free molecule, so a lower form may lie behind a barrier. A path may pass through such a form, and the values still count from the given one.", "the_layer_alone_in_rev-vdW-DF2": {"copies_by_their_bonds": {"H to 3 Ru": 12}}, "search": "The learned potential PET-MAD began 18 scans and 40 guesses with the bonds half made, tried tops in 64 further arrangements of the spectators, and refined the lowest. DFT tried 4 of its lowest paths, and a lower one may exist. Moves between sites, of the spectators too, are taken to be faster than the step.", "known_errors": ["Against 15 barriers of small molecules on Ru, Rh, Ir and NiAl, derived from measurements (three are those of functionals that match molecular beams, one of them RPBE), the mean absolute error was 0.41 eV (46% of the mean size) in rev-vdW-DF2, 0.50 (55%) in r²SCAN+rVV10, 0.35 (39%) in optB88-vdW and 0.16 (18%) in RPBE. On average rev-vdW-DF2 put the 7 from the gas 0.56 eV (77%) too low, the 5 splittings on the surface 0.29 eV (31%) too low and the 3 recombinations 0.28 eV (22%) too high. In rev-vdW-DF2, 29 differences between them of over 0.2 eV (0.87 on average) were 58% off, and 86% had the right sign. So rev-vdW-DF2 missed our pass mark (0.2 eV and 25%, with differences under 50% off and 85% right in sign). RPBE met it. Trends between faces are barely tested. No measured case had a halogen, a precursor or a large ligand, or was on Mo or a silicide.", "In all 26 whole reactions that were checked against tabulated enthalpies (of metal halides, carbonyls and RuO₄), all four methods put the way from the gaseous precursor to the film too far uphill, by a mean 1.6 to 1.9 eV a molecule (47% to 57% of the mean size). Their spread doesn't show this error, and how it's shared among the steps is unknown.", "That check is of clean faces. Among spectators only two values were checked, water's binding among O on Ru and CO's barrier to burning among O on Rh (with 0.44 of a layer, against the measured 0.5), and the mean absolute error was 0.18 eV (20% of the mean size) in rev-vdW-DF2, 0.33 (37%) in r²SCAN+rVV10, 0.18 (21%) in optB88-vdW and 0.27 (30%) in RPBE. These are too few for a pass.", "A lower arrangement may exist. A fragment that is no step's reactant has seldom had such a start.", "Of 161 random states and tops on covered faces, a search twice as long from another seed found one lower by over 0.1 eV for 29 (18%), by 1.12 eV at most, and only a higher one for 25. It found one for 1 of the 2 that had none.", "In 14 random cases with no spin in the narrower cells, VASP's r²SCAN+rVV10 gave the saddles' heights over their two ends within 0.008 eV of this program's on average (1.0% of their mean size), and 0.04 eV at worst."], "outcome": "On the lowest proposed path DFT found no saddle, and its start relaxed straight to the products. The top is no stationary point: DFT relaxed it with its reacting coordinates held where PET-MAD's path was highest, and with springs on any other bond within the adsorbate that was about to part.", "top_above_the_reactants_eV": {"covered": {"rev-vdW-DF2": 0.04, "r²SCAN+rVV10": 0.04, "optB88-vdW": 0.03, "RPBE": 0.03, "range": "0.01 eV, of values near zero (0.01 eV without RPBE)"}, "clean": {"rev-vdW-DF2": 0.26, "r²SCAN+rVV10": 0.28, "optB88-vdW": 0.24, "RPBE": 0.3}}, "top_above_the_free_molecule_eV": {"covered": {"rev-vdW-DF2": -3.06, "r²SCAN+rVV10": -3.63, "optB88-vdW": -2.9, "RPBE": -0.68, "range": "2.95 eV, 115% of their mean size (0.73 eV without RPBE)", "signs": "agree"}, "clean": {"rev-vdW-DF2": -3.14, "r²SCAN+rVV10": -3.71, "optB88-vdW": -2.98, "RPBE": -0.78}}, "entrance": "PET-MAD pressed the molecule through the layer onto the slab and lifted it off in several ways, and DFT relaxed only the highest point of the lowest one or two, with the height of its centre held and springs that keep its bonds from stretching far, which can raise it. A point whose layer then moved by over 0.8 Å is passed over, so the easiest way in may be lower. It lay 3.6 Å from the slab, and at -0.35 eV against the free molecule in rev-vdW-DF2. So no clear barrier over the gas was seen, but the potential may hide one further in.", "rates": {"about": "By transition-state theory, at kT/h over the highest in free energy of the top and the two sides, with no tunnelling, diffusion or count of equivalent paths. Where two fragments meet, a constant is per site, and is to be multiplied by both coverages. The adsorbate's atoms vibrate harmonically on a rigid slab, with imaginary modes and those under 50 cm⁻¹ raised to that, which understates the entropy of what is loosely bound. They leave out the layer's own vibrations and the entropy of its arrangements. The products apart have no energy here, so no rise to them is counted.", "°C": [200, 300, 400], "forward": {"rev-vdW-DF2_zero_point_change_to_the_top_eV": -0.01, "rev-vdW-DF2_prefactor_over_the_top_at_300_°C_per_s": "4.1e+12", "log10_rate_constant_per_s": {"rev-vdW-DF2": [12.2, 12.3, 12.4], "r²SCAN+rVV10": [12.2, 12.3, 12.4], "optB88-vdW": [12.3, 12.4, 12.4], "RPBE": [12.3, 12.4, 12.4], "range": [0.1, 0.1, 0.0], "range_without_RPBE": [0.1, 0.1, 0.0]}}, "from_the_gas": {"about": "Of an ideal gas that is trapped at every collision, and then either leaves or takes this step, on 15 sites a nm². It assumes a free way to where the path begins, which may be a ready hole in the layer, so the real chance may be orders of magnitude lower.", "collisions_per_site_and_s_at_10_Pa": [5200.0, 4700.0, 4400.0], "log10_chance_per_collision_if_the_way_in_is_free": {"rev-vdW-DF2": [0.0, 0.0, 0.0], "r²SCAN+rVV10": [0.0, 0.0, 0.0], "optB88-vdW": [0.0, 0.0, 0.0], "RPBE": [0.0, -0.1, -0.3], "range": [0.0, 0.1, 0.3], "range_without_RPBE": [0.0, 0.0, 0.0]}}}, "in_rev-vdW-DF2": {"apart": {"Ru(tmm)(CO)3*": "Ru to 3 Ru; C to 3 Ru; H to 1 Ru; C to 1 Ru (×2)"}, "along_the_path": {"top": {"eV_against_the_top_on_the_structures_mesh": 0.0, "parting_Ru1–C12_Å": 3.05, "bonded": "Ru to 3 Ru; C to 3 Ru (×2); C to 1 Ru"}, "after": {"eV_against_the_top_on_the_structures_mesh": -0.13, "parting_Ru1–C12_Å": 3.49, "bonded": "Ru to 3 Ru; C to 3 Ru (×2); C to 1 Ru; O to 1 Ru"}}, "at_the_top": {"bonds_to_the_slab_Å": {"Ru1–Ru(s)": [2.6, 2.76, 2.8], "C6–Ru(s)": [2.2, 2.44, 2.45], "C12–Ru(s)": [1.93, 2.4, 2.47], "C14–Ru(s)": [2.06]}, "own_bonds_Å": {"Ru1–C2": 2.19, "Ru1–C5": 2.17, "C2–C5": 1.43, "C5–C6": 1.49, "Ru1–C9": 2.27, "C5–C9": 1.42, "C12–O13": 1.18, "Ru1–C14": 1.97, "C14–O15": 1.21, "Ru1–C16": 1.88, "C16–O17": 1.16}, "bader_charge_e": -0.79, "bader_charges_e": {"Ru1": 0.61, "C2": -0.11, "C5": -0.05, "C6": -0.27, "C9": -0.12, "C12": 0.68, "O13": -1.09, "C14": 0.63, "O15": -1.11, "C16": 0.93, "O17": -1.1}, "work_function_eV": {"the_layer_alone": 5.31, "with_it": 5.04}, "wavenumbers_cm-1": "102i 58 59 66 75 84 112 120 150 176 199 201 210 289 323 333 378 397 401 421 433 442 448 477 487 530 620 625 748 784 826 893 940 951 997 1149 1185 1212 1306 1346 1443 1452 1614 1782 1974 2543 2583 3026 3027 3115 3121", "to_the_nearest_spectators_Å": ["H8–H(l) 2.29", "H7–H(l) 2.33", "O15–H(l) 2.70"], "structure_Å": "Ru1 0.00 0.00 2.24; C2 0.88 1.59 3.48; H3 0.60 1.45 4.52; H4 0.77 2.60 3.09; C5 1.92 0.75 2.93; C6 2.79 1.21 1.81; H7 2.94 2.33 1.97; H8 3.81 0.75 1.97; C9 1.88 -0.60 3.36; H10 2.52 -1.34 2.87; H11 1.60 -0.82 4.39; C12 0.16 -2.98 1.61; O13 0.15 -3.46 2.69; C14 -1.47 1.26 1.85; O15 -2.22 2.11 2.28; C16 -0.98 -0.76 3.66; O17 -1.59 -1.22 4.52; Ru(s) -1.12 0.53 -0.04; Ru(s) 0.24 -1.78 0.10; Ru(s) 1.61 0.54 0.07; Ru(s) 4.29 0.56 -0.01; Ru(s) 2.95 2.87 0.00; Ru(s) -1.14 -4.19 -0.01; Ru(s) 1.58 -4.17 -0.01; H(l) 5.66 -0.22 1.03; H(l) 2.97 4.47 1.03; H(l) -2.49 4.48 1.02"}}, "notes": ["On the clean face, the saddle's mode hardly changes the reacting Ru–C distance, so it's mainly another motion, such as a turn, a slide or an approach to the slab."], "doubts": ["Some of these results are doubtful; see the notes after them."], "notes_on_the_results": {"doubts": ["In rev-vdW-DF2 1 of 5 starts of Ru(tmm)(CO)3* didn't stay as they were. The lowest of those became Ru(tmm)(CO)2* + CO*, 0.20 eV below the given state, which may be short-lived.", "In rev-vdW-DF2 1 of 5 starts of Ru(tmm)(CO)3* on the clean face didn't stay as they were. The lowest of those became Ru(tmm)(CO)2* + CO*, 0.20 eV below the given state, which may be short-lived."]}, "run_times": ["a search for a fragment's layers with the learned potential PET-MAD (138 atoms): 2,236 s on 16 vCPUs (AMD EPYC).", "anneals by molecular dynamics, and relaxations with a learned potential, and not DFT (112 atoms): 96 s on one shared H100.", "relaxations with a learned potential, and not DFT (112 atoms): 1 s on one shared H100.", "rev-vdW-DF2 relaxation of a slab in our DFT code, 4 runs (112 atoms): 59 to 76 s each on 16 vCPUs (AMD EPYC).", "rev-vdW-DF2 single point on a slab in our DFT code, with a search for lower electronic states, 4 runs (112 to 129 atoms): 41 to 1,505 s each on 16 vCPUs (AMD EPYC).", "a search for a fragment's poses with the learned potential PET-MAD (117 atoms): 906 s on 16 vCPUs (AMD EPYC).", "a search for a step's saddles with the learned potential PET-MAD, 3 runs (117 to 129 atoms): 899 to 2,271 s each on 16 vCPUs (AMD EPYC).", "a search for a fragment's poses among spectators with the learned potential PET-MAD (129 atoms): 807 s on 16 vCPUs (AMD EPYC).", "rev-vdW-DF2 search for a saddle and its ends in our DFT code, with the learned potential PET-MAD choosing the steps (129 atoms): 2,157 s on 16 vCPUs (AMD EPYC).", "r²SCAN+rVV10 single point on a slab in our DFT code, with a search for lower electronic states, 2 runs (112 to 129 atoms): 263 to 597 s each on 16 vCPUs (AMD EPYC).", "optB88-vdW single point on a slab in our DFT code, with a search for lower electronic states, 2 runs (112 to 129 atoms): 121 to 162 s each on 16 vCPUs (AMD EPYC).", "RPBE single point on a slab in our DFT code, with a search for lower electronic states, 2 runs (112 to 129 atoms): 62 to 137 s each on 16 vCPUs (AMD EPYC).", "rev-vdW-DF2 force constants of an adsorbate by finite differences in our DFT code, 3 runs (129 atoms): 1,212 to 1,995 s each on 16 vCPUs (AMD EPYC)."]}